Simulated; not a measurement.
{"formula": "KCdBr2F", "space_group": "P2_1/m", "property": "refractive index and optical absorption", "method": {"name": "r²SCAN+rVV10 by independent particles, moved to HSE06's gap, without excitons, local fields, phonons or spin–orbit coupling", "program": "dft", "known_error": "In our tests on 54 crystals with direct gaps over 1.2 eV, it missed the refractive index measured below the gap by 3% on average, while Abbe numbers were about a quarter too high, and absorption near the edge was often only half the measured."}, "notes": ["The onsets rest on HSE06's gap, which is too narrow in such halides, and leave out excitons, which lower a real edge and so take back part of that error. In our tests on five, that gap lay from 1.5 eV under the measured edge of absorption to 0.3 above it.", "The remaining notes are on the crystal's structure and ground state.", "The gap of a halide in r²SCAN+rVV10 is typically 25 to 35% too narrow, by our tests."], "caution": "Some of these results are doubtful; see the notes after them.", "structure": {"cell": {"a": 7.425, "b": 4.106, "c": 9.752, "beta": 113.71}, "sites": [["K", "2e", 0.24, 0.25, 0.1097], ["Cd", "2e", 0.0517, 0.25, 0.6847], ["Br", "2e", 0.2154, 0.25, 0.4756], ["Br", "2e", 0.7026, 0.25, 0.1545], ["F", "2e", 0.9284, 0.25, 0.85]], "relaxed_in": "r²SCAN+rVV10", "starting_structure": "a calculated one from the Alexandria database"}, "values": {"refractive_index_at_long_wavelengths": 1.75, "electronic_permittivity": 3.05, "refractive_index_at_589_nm": 1.78, "refractive_index_at_589_nm_by_polarisation": {"at 29° from a": 1.74, "at 53° from c": 1.79, "along b": 1.81}, "birefringence_at_long_wavelengths": 0.063, "birefringence_at_589_nm": 0.071, "abbe_number": 30, "onset_of_direct_absorption_at_1_per_μm_eV": 4.73, "onset_above_band_gap_eV": 0.28, "onset_of_direct_absorption_at_10_per_μm_eV": 5.26, "direct_absorption_at_589_nm_per_μm": 0, "efficiency_of_an_ideal_solar_cell_0.5_μm_thick_by_direct_absorption_percent": 0.0}, "ground_state": {"method": "r²SCAN+rVV10", "program": "dft", "energy_above_hull_meV_per_atom": 34, "magnetic_order": "none"}, "notes_on_the_results": {"notes": ["Every transition is moved up by 0.67 eV, which makes the least direct gap 4.62 eV, as in HSE06. The band gap in HSE06 is 4.45 eV, and without phonons nothing is absorbed between the two.", "The transition across r²SCAN+rVV10's least direct gap, at Γ, is weak: its Kane energy 2|p|²/m is 0.06 eV, as a mean over polarisations. The first transition at that point whose mean Kane energy is 1 eV or more lies 0.10 eV higher.", "Some polarisation reaches 1 per μm at 4.67 eV, and at 4.94 eV all of them do, a spread of 0.27 eV. The first polarisation lies at 40° from c and the last at 18° from a, 88° apart.", "Up to 12 eV, the mean ε₂, smoothed by 0.1 eV, has peaks of 2.4 at 6.3 eV, 4.5 at 8.2 eV and 3.9 at 9.9 eV.", "Spin–orbit coupling, which is left out, narrows the band gap by 0.06 eV, and may move the onsets by as much."]}, "run_times": {"this_property": ["HSE06 single point with band energies (10 atoms, 30 k-points, bands at 7 k-points): 14 s on 16 vCPUs (AMD EPYC).", "r²SCAN+rVV10 single point with independent-particle optics (10 atoms, 60 k-points, 30-point k-mesh for the optics, 100 bands, k·p interpolation between the k-points): 59 s on 4 vCPUs (Intel Xeon).", "r²SCAN+rVV10 single point with independent-particle optics (10 atoms, 60 k-points, 1 k-point for the optics, 25 empty bands): 31 s on 4 vCPUs (Intel Xeon).", "Together these used 9.7 vCPU-minutes."]}}